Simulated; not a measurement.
{"formula": "Sc5Au4Ga", "space_group": "P4/mmm", "property": "relaxed structure and formation energy", "method": {"name": "r²SCAN", "program": "our DFT code", "known_error": "On alloys and other crystals with few anions or none in our tests, it missed measured formation enthalpies by 0.05 eV per atom and volumes by 1.5% on average. Its competing phases and elements may have used any of our builds. Put on one zero, their energies agreed within 0.13 meV per atom in nine of ten, but about one magnetic run in fifty ended in another state."}, "notes": ["A learned potential took the relaxation's first steps, and DFT finished it. No distortion of lower symmetry was looked for, except any that an order of spins or orbitals brings, so the crystal may be unstable against one.", "The values with spin–orbit coupling rest on a further run, with no atom moved. All the others leave it out. In our tests on six compounds, our DFT code and VASP differed by 0.01 eV per atom on average in the coupling's effect on the formation energy.", "The hull is built from a list of measured and predicted phases of these elements, in the same method. Most of those were relaxed by a learned potential and then loosely by DFT, which in a few left the potential's cell as it was.", "In our tests the cohesive energies of 22 transition metals missed by 0.4 eV per atom on average, and a compound carries its elements' errors in proportion.", "The states at the Fermi level are averaged over about 0.1 eV.", "A label such as Sc1 counts that element's sites, in the structure's order.", "The formation energy is relative to hcp Sc (ferromagnetic in r²SCAN, unlike the real metal; the moments lower that metal by about 40 meV per Sc atom), fcc Au and α-Ga.", "Our list of phases has no other structure of this formula, so none was compared."], "structure": {"cell": {"a": 3.371, "c": 16.947}, "sites": [["Sc", "1a", 0, 0, 0], ["Sc", "2g", 0, 0, 0.2011], ["Sc", "2g", 0, 0, 0.4015], ["Au", "2h", 0.5, 0.5, 0.0991], ["Au", "2h", 0.5, 0.5, 0.3044], ["Ga", "1d", 0.5, 0.5, 0.5]], "relaxed_in": "r²SCAN", "before_relaxation": {"source": "a calculated one from the Alexandria database", "space_group": "P4/mmm", "cell": {"a": 3.398, "c": 16.989}, "sites": [["Sc", "1a", 0, 0, 0], ["Sc", "2g", 0, 0, 0.2015], ["Sc", "2g", 0, 0, 0.4013], ["Au", "2h", 0.5, 0.5, 0.0998], ["Au", "2h", 0.5, 0.5, 0.304], ["Ga", "1d", 0.5, 0.5, 0.5]]}}, "values": {"formation_energy_eV_per_atom": -0.816, "energy_above_hull_meV_per_atom": 9, "cohesive_energy_eV_per_atom": 4.48, "band_gap_eV": 0.0, "states_at_fermi_level_per_eV_per_atom": 0.58, "unenhanced_sommerfeld_coefficient_mJ_per_K2_per_mol_of_atoms": 1.37, "density_g_per_cm3": 9.33, "volume_Å3_per_atom": 19.26, "magnetic_order": "none", "formation_energy_with_spin_orbit_eV_per_atom": -0.841, "band_gap_with_spin_orbit_eV": 0.0, "states_at_fermi_level_with_spin_orbit_per_eV_per_atom": 0.59, "dimensions_of_bonding": 3, "is_polar": false, "nearest_neighbours_Å": {"Sc–Au": 2.9, "Sc–Ga": 2.91}, "neighbours": {"Sc1": "8 Au at 2.92 Å and 6 Sc (4 at 3.37 and 2 at 3.41 Å)", "Sc2": "8 Au (4 at 2.94 and 4 at 2.96 Å) and 6 Sc (4 at 3.37, 1 at 3.40 and 1 at 3.41 Å)", "Sc3": "4 Au at 2.90 Å, 4 Ga at 2.91 Å and 6 Sc (1 at 3.34, 4 at 3.37 and 1 at 3.40 Å)", "Au1": "8 Sc (4 at 2.92 and 4 at 2.94 Å) and 6 Au (1 at 3.36, 4 at 3.37 and 1 at 3.48 Å)", "Au2": "8 Sc (4 at 2.90 and 4 at 2.96 Å), 1 Ga at 3.32 Å and 5 Au (4 at 3.37 and 1 at 3.48 Å)", "Ga": "8 Sc at 2.91 Å and 2 Au at 3.32 Å"}, "shortest_distances_of_other_pairs_Å": {"Ga–Ga": 3.37}, "lowest_mixture_of_other_formulas": [{"formula": "ScAu", "space_group": "Cmcm", "share_of_atoms": 0.8, "formation_energy_eV_per_atom": -0.86, "structure_is_by_analogy": true}, {"formula": "ScGa", "space_group": "Cmcm", "share_of_atoms": 0.2, "formation_energy_eV_per_atom": -0.683, "structure_is_from": "the Materials Project"}], "energy_above_that_mixture_meV_per_atom": 9}, "notes_on_the_results": {"notes": ["The ScAu in the mixture lies 5 meV per atom below a measured form, which is in space group Pm-3m (COD 1510291).", "The relaxed crystal is itself among the listed phases, one from Alexandria.", "No lower state came from starting with parallel or opposed spins."]}, "run_times": {"relaxation_and_ground_state": ["The learned potential PET-MAD, first guess at the structure, which DFT may not use (10 atoms): 12 s on 4 vCPUs (AMD EPYC).", "Our DFT code, r²SCAN single point, 11 runs (10 atoms): from 13 s (50 k-points, spin-polarised) to 33 s (256 k-points, spin-polarised, light settings) on 4 vCPUs, summing to 4.1 min.", "Our DFT code, r²SCAN single point, 2 runs (20 atoms, 128 k-points, spin-polarised, light settings): 16 to 17 s each on 16 vCPUs (AMD EPYC).", "Our DFT code, r²SCAN relaxation, 2 runs (10 atoms, 4 steps): 9 s (256 k-points) and 9 s (484 k-points) on 16 vCPUs (AMD EPYC).", "Our DFT code, r²SCAN single point with band energies (10 atoms, 256 k-points, bands at 141 k-points): 8 s on 16 vCPUs (AMD EPYC).", "Our DFT code, r²SCAN single point with density of states (10 atoms, 98 k-points, 784-point k-mesh for the density of states): 25 s on 4 vCPUs (Intel Xeon).", "Our DFT code, r²SCAN+SOC single point with density of states (10 atoms, 98 k-points, 784-point k-mesh for the density of states): 21 s on 16 vCPUs (AMD EPYC).", "Together these used 40 vCPU-minutes."]}}